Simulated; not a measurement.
{"formula": "Rb2CuVS4", "space_group": "Fddd", "property": "relaxed structure and ground state", "method": {"name": "r²SCANh", "program": "dft", "in_general": "The crystal is relaxed with density functional theory in a plane-wave PAW code, using r²SCANh, a hybrid of r²SCAN with a tenth of exact exchange, with spin. DFT starts from a learned potential's guess (PET-MAD or PET-OMat) where that lies near the starting structure, and from the starting structure too where the guess goes far. A few collinear magnetic orders are tried wherever a moment survives, and the relaxation keeps the starting symmetry unless such an order lowers it. All this is at 0 K, for perfectly ordered crystals, without zero-point energy, spin–orbit coupling, a Hubbard U or long-range dispersion forces. Here r²SCAN relaxes each crystal first and searches its magnetic orders. r²SCANh then relaxes it again on a coarser k-mesh, and its energy is corrected to the usual mesh by the change that r²SCAN shows between the two. That leaves an error of about 2 meV per atom in an insulator, and up to 20 in a metal. Where both functionals give a crystal no moments and a gap of over 0.15 eV, and r²SCAN shows that the coarser mesh displaces its structure, that is corrected in the same way."}, "values": {"volume_Å3_per_atom": 26.87, "density_g_per_cm3": 3.2, "band_gap_eV": 2.17, "least_direct_gap_eV": 2.44, "magnetic_order": "none"}, "structure": {"origin_choice": 2, "cell": {"a": 5.434, "b": 13.43, "c": 23.561}, "sites": [["Rb", "16g", 0.125, 0.125, 0.4468], ["Cu", "8a", 0.125, 0.125, 0.125], ["V", "8b", 0.125, 0.125, 0.625], ["S", "32h", 0.1045, 0.2818, 0.9275]], "relaxed_in": "r²SCANh", "starting_structure": "a measured one from the Crystallography Open Database", "before_relaxation": {"space_group": "Fddd", "origin_choice": 2, "cell": {"a": 5.448, "b": 13.31, "c": 23.431}, "sites": [["Rb", "16g", 0.125, 0.125, 0.4469], ["Cu", "8a", 0.125, 0.125, 0.125], ["V", "8b", 0.125, 0.125, 0.625], ["S", "32h", 0.105, 0.2802, 0.9284]]}}, "measured": ["Measured at 293 K: a = 5.448 Å, b = 13.310 Å and c = 23.431 Å (Rumpf et al., European Journal of Solid State and Inorganic Chemistry 34, 1187, 1997; COD 4030899). The relaxed volume is 1.2% larger. In the measured cell, the relaxed fractional coordinates put every atom within 0.03 Å of its measured place."], "notes_on_the_results": {"notes": ["Relaxed Rb₂CuVS₄: space group Fddd, 16 atoms in the primitive cell, 26.87 Å³ per atom, 3.20 g/cm³", "Neighbours: Rb has 8 S at 3.38 to 3.61 Å. Cu has 4 S at 2.29 Å and 2 V at 2.72 Å [CuS₄ tetrahedron, angles 100 to 115°]. V has 4 S at 2.16 Å and 2 Cu at 2.72 Å [VS₄ tetrahedron]. S has 1 V at 2.16 Å, 1 Cu at 2.29 Å (V–S–Cu 75°) and 4 Rb at 3.38 to 3.61 Å. The shortest Rb–Cu distance is 4.00 Å and Rb–V 4.00 Å.", "Formation energy: −1.242 eV per atom, from bcc Rb (space group Im-3m), fcc Cu (space group Fm-3m), bcc V (space group Im-3m) and orthorhombic S₈ (space group Fddd).", "Magnetism: no moments.", "r²SCAN had relaxed the crystal to 26.89 Å³ per atom.", "Band gap (r²SCANh): 2.17 eV, indirect, from a point near k = (0.49, 0, 0) to Γ. The least direct gap is 2.44 eV, at a point near k = (0.49, 0, 0). On this structure r²SCAN's gap is 1.47 eV, and its least direct gap is 1.75 eV. Here k is in the reciprocal axes of the conventional cell."]}, "run_times": {"this_calculation": ["r²SCAN single point, 2 runs (16 atoms): 10 s (24 k-points) and 13 s (20 k-points, spin-polarised) on 4 vCPUs (AMD EPYC).", "r²SCAN single point, 2 runs (16 atoms, 160 k-points): 7 to 13 s each on 16 vCPUs.", "r²SCAN relaxation (16 atoms, 20 k-points, 5 steps): 12 s on 4 vCPUs (AMD EPYC).", "r²SCANh relaxation (16 atoms, 24 k-points, 4 steps): 43 s on 16 vCPUs (AMD EPYC).", "r²SCAN single point with band energies (16 atoms, 20 k-points, bands at 64 k-points): 10 s on 16 vCPUs (AMD EPYC).", "r²SCAN single point with band energies (16 atoms, 20 k-points, bands at 27 k-points): 12 s on 4 vCPUs (AMD EPYC).", "r²SCANh single point with band energies (16 atoms, 40 k-points, bands at 2 k-points): 27 s on 32 vCPUs (AMD EPYC).", "Together these used 37 vCPU-minutes."]}}